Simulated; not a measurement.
{"formula": "ZnGeAs2", "space_group": "I-42d", "property": "second-order optical susceptibility", "method": {"name": "r²SCAN perturbation theory to third order, for the electrons at low frequency with the ions held", "program": "The DFT code, with our own scripts for the figures over directions", "known_error": "The error of these figures isn't known, since our tests against measurement counted no such run."}, "notes": ["The response has local fields but no excitons, and keeps r²SCAN's own gap, which is about 0.6 eV on its k-mesh, though a mesh can miss the band edges.", "A direction in square brackets is a lattice vector's."], "caution": "Some of these results are doubtful; see the notes after them.", "structure": {"cell": {"a": 5.672, "c": 11.203}, "sites": [["Zn", "4a", 0, 0, 0], ["Ge", "4b", 0, 0, 0.5], ["As", "8d", 0.2509, 0.25, 0.125]], "relaxed_in": "r²SCAN", "starting_structure": "a measured one from the Crystallography Open Database"}, "values": {"powder_d_pm_per_V": null, "largest_d_with_pump_and_harmonic_polarised_alike_pm_per_V": null}, "ground_state": {"method": "r²SCAN", "program": "dft", "energy_above_hull_meV_per_atom": 0, "magnetic_order": "none"}, "notes_on_the_results": {"notes": ["This run failed a check, so its figures are only in these notes, as calculated, and aren't given as values. In r²SCAN the least direct gap is only 0.60 eV, which is too small for us to rely on a response of third order.", "d = χ⁽²⁾/2 in pm/V, with x, y and z along a, b and c: d₁₄ = +238, and symmetry gives the rest.", "Kurtz and Perry's root mean square over orientations, as for a powder, is 201 pm/V. With the pump and its harmonic polarised alike, d reaches 274 pm/V, along [221].", "The electrons' refractive index at low frequency is 3.660 for light polarised across c and 3.733 along it. Miller's ratio, the powder's d over the cube of the mean susceptibility of 12.6, is 0.101 pm/V.", "The k-points, the basis and the real-space grids leave an error of up to about 8% of the largest entry of χ⁽²⁾. That is the program's own bound, whose part from the k-points was 2 to 25 times the true error in our tests.", "The remaining notes are on the crystal's structure and ground state.", "Only estimates put some other structures of this formula higher, so one may still be lower. They rest partly on a stored DFT result in the DFT code's r²SCAN+rVV10, shifted by a fit to the scale of the DFT code's r²SCAN, and partly on a structure that a learned potential relaxed, and DFT didn't.", "At its size, the gap in r²SCAN is typically 20 to 40% too narrow, by our tests, and can be under half the real one."]}, "run_times": {"this_property": ["r²SCAN DFPT Raman tensors and χ⁽²⁾ with their ground state (8 atoms, 4×4×4 k-mesh, 2,016-point k-mesh for the field's response in a reduced basis): 56 min on 32 vCPUs (AMD EPYC)."]}}